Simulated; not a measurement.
{"formula": "MnIn2TeO8", "space_group": "Cmmm", "property": "relaxed structure and formation energy", "method": {"name": "r²SCAN+U (U = 1.7 eV on Mn)", "program": "dft", "known_error": "On oxides and halides with a U in our tests, it missed measured formation enthalpies by 0.03 eV per atom and volumes by 1% on average. Its competing phases and elements may have used any of our builds. Put on one zero, their energies agreed within 0.13 meV per atom in nine of ten, but about one magnetic run in fifty ended in another state."}, "notes": ["A learned potential took the relaxation's first steps, and DFT finished it. No distortion of lower symmetry was looked for, except any that an order of spins or orbitals brings, so the crystal may be unstable against one.", "The values with spin–orbit coupling rest on a further run, with no atom moved and the spins started along c. All the others leave it out.", "The hull is built from a list of measured and predicted phases of these elements, in the same method. Most of those were relaxed by a learned potential and then loosely by DFT, which in a few left the potential's cell as it was.", "The energies of the metals with a U, and of O₂, F₂ and Cl₂, each have a shift that is fitted to measured formation enthalpies.", "A label such as O1 counts that element's sites, in the structure's order.", "Our list of phases has no other structure of this formula, so none was compared.", "Its gap is called direct or indirect in the zone of the magnetic cell, which is twice as large as the crystal's primitive cell and folds its bands.", "In our tests on oxides, the gap in r²SCAN with a U missed measured ones by 0.5 eV on average, and was about as often too wide as too narrow.", "r²SCAN+U can choose the wrong magnetic order, or give one to a crystal that really has none."], "values": {"formation_energy_eV_per_atom": -1.625, "energy_above_hull_meV_per_atom": 94, "band_gap_eV": 1.32, "gap_is_direct": false, "least_direct_gap_eV": 1.4, "density_g_per_cm3": 6.37, "volume_Å3_per_atom": 11.74, "magnetic_order": "antiferromagnetic", "kind_of_order_is_decided_in_this_method": true, "net_moment_μB_per_formula_unit": 0.0, "formation_energy_with_spin_orbit_eV_per_atom": -1.618, "band_gap_with_spin_orbit_eV": 1.32, "dimensions_of_bonding": 3, "is_polar": false, "nearest_neighbours_Å": {"Mn–O": 1.85, "Te–O": 1.91, "In–O": 2.08}, "neighbours": {"Mn": "6 O (2 at 1.85 and 4 at 2.00 Å) [MnO₆ octahedron, angles 76 to 104°]", "In": "6 O (2 at 2.08, 2 at 2.11 and 2 at 2.23 Å) [InO₆ octahedron, angles 82 to 96°]", "Te": "6 O (2 at 1.91 and 4 at 1.96 Å) [TeO₆ octahedron, angles 78 to 102°]", "O1": "1 Mn at 1.85 Å and 2 In at 2.08 Å", "O2": "1 Te at 1.91 Å and 2 In at 2.11 Å", "O3": "1 Te at 1.96 Å, 1 Mn at 2.00 Å and 1 In at 2.23 Å"}, "shortest_distances_of_other_pairs_Å": {"In–In": 3.01, "Mn–In": 3.61}, "lowest_mixture_of_other_formulas": [{"formula": "In2TeO6", "space_group": "P321", "share_of_atoms": 0.75, "formation_energy_eV_per_atom": -1.68, "structure_is_from": "the Materials Project"}, {"formula": "MnO2", "space_group": "P4_2/mnm", "share_of_atoms": 0.25, "formation_energy_eV_per_atom": -1.836, "structure_is_from": "the Materials Project"}], "energy_above_that_mixture_meV_per_atom": 94}, "structure": {"cell": {"a": 6.568, "b": 6.913, "c": 6.203}, "sites": [["Mn", "2a", 0, 0, 0], ["In", "4l", 0, 0.5, 0.2424], ["Te", "2d", 0, 0, 0.5], ["O", "4g", 0.2819, 0, 0], ["O", "4h", 0.2901, 0, 0.5], ["O", "8n", 0, 0.1774, 0.2545]], "relaxed_in": "r²SCAN+U (U = 1.7 eV on Mn)", "before_relaxation": {"source": "a guess, made by putting other elements into a known structure and scaling its cell", "space_group": "Cmmm", "cell": {"a": 6.704, "b": 7.08, "c": 6.34}, "sites": [["Mn", "2a", 0, 0, 0], ["In", "4l", 0, 0.5, 0.2406], ["Te", "2d", 0, 0, 0.5], ["O", "4g", 0.3005, 0, 0], ["O", "4h", 0.3066, 0, 0.5], ["O", "8n", 0, 0.1872, 0.2512]]}}, "notes_on_the_results": {"notes": ["Through its 6 O, Mn shares edges with 2 Te, and corners with 8 In. Through its 6 O, In shares edges with 2 In, and corners with 4 Mn and 4 Te. Through its 6 O, Te shares edges with 2 Mn, and corners with 8 In.", "The formation energy is relative to Mn's fitted energy, tetragonal In, trigonal Te and O₂'s fitted energy.", "Occupations of the d shells' natural orbitals, out of 1 for each spin, with U = 1.7 eV on Mn: Mn, majority 0.99 × 3, 0.50, 0.49 and minority 0.32, 0.27, 0.16, 0.13, 0.04."]}, "run_times": {"relaxation_and_ground_state": ["The learned potential PET-OMat, first guess at the structure, which DFT may not use (12 atoms): 10 s on 4 vCPUs (AMD EPYC).", "r²SCAN+U single point, 6 runs (12 atoms): from 12 s (144 k-points, light settings) to 30 s (256 k-points, spin-polarised) on 4 vCPUs (AMD EPYC), summing to 1.8 min.", "r²SCAN+U single point, 6 runs (24 atoms, spin-polarised): from 8 s (72 k-points, light settings) to 19 s (128 k-points) on 16 vCPUs (AMD EPYC), summing to 66 s.", "r²SCAN+U relaxation (12 atoms, 144 k-points, spin-polarised, 6 steps): 12 s on 16 vCPUs (AMD EPYC).", "r²SCAN+U single point with band energies, 3 runs (24 atoms, spin-polarised): from 9 s (24 k-points, bands at 10 k-points) to 60 s (128 k-points, bands at 95 k-points) on 16 vCPUs, summing to 87 s.", "r²SCAN+U+SOC single point with band energies (24 atoms, 24 k-points, bands at 10 k-points): 92 s on 16 vCPUs (AMD EPYC).", "Together these used 76 vCPU-minutes."]}}